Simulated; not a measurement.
{"step": "SiF2* → SiF* + F*", "face": "CoSi₂(111)", "about": "Part of a network of reactions for the thermal atomic layer deposition of CoSi2 on itself. The slab was cut from the crystal at rev-vdW-DF2's lattice (a = 5.349 Å), and is 10.7 Å thick, with its lowest 50% of atoms held and Si outermost. In rev-vdW-DF2 it had the lowest surface energy of 18 endings of 9 low-index faces that aren't polar, each in its smallest cell, at chemical potentials midway between those of the film's equilibria with its two neighbouring solids. In rev-vdW-DF2's tests of this slab with Cl, CO and an adatom, a finer k-mesh than the energies' moved an energy of adsorption by up to 0.02 eV (1.6%), a wider cell (where the site was the same) by 0.01 eV (1.2%), and more held layers by 0.09 eV (7.5%), where the percentages are of those energies' mean size.", "method": "Plane-wave PAW DFT in our DFT code. rev-vdW-DF2 made the structures and vibrations, from starts that learned potentials proposed, and r²SCAN+rVV10, optB88-vdW and RPBE are single points on those structures. optB88-vdW is close kin to rev-vdW-DF2, so their agreement shows little, and RPBE has no dispersion, so it binds large fragments too weakly. A star marks what is adsorbed. Each fragment is alone in its cell on a clean face, where a film that grows is crowded and rough. Energies are electronic, with no zero-point energy unless they say so. The slab is Co36Si72, with its lowest 54 atoms held, in a cell of 1.12 nm² by 27.5 Å, with a dipole correction. Its k-mesh is 2×2 shifted for structures and 3×3 shifted for energies, which are extrapolated from a Gaussian smearing of 0.2 eV. Each energy had a search for lower electronic states. rev-vdW-DF2's also tested for a magnet, and the other methods have spin only where it found one. Wavenumbers are with the slab held still, so by the reduced mass the stretch of a bond to one of its atoms is too low, by up to about half where that atom is much the lighter. Reactants and products are each at their lowest found, and apart, from runs that aren't among those timed here. Free molecules and solids were relaxed in rev-vdW-DF2 too, in cells and meshes of their own, and each method has one cutoff for them and the slab. Atoms count as bonded within 1.22 times the sum of their covalent radii plus 0.1 Å, and hollows of different stacking aren't told apart.", "search": "The learned potential PET-MAD began 18 scans and 40 guesses with the bonds half made, and refined the lowest, which it also tried at 24 other places. Another learned potential climbed from 32 copies of the lowest tops. DFT tried 3 of the lowest paths, and a lower one may exist. Moves between sites and conformers are taken to be faster than the step. One calculator jumped between all these structures, which is the likely cause of any warning on its trajectory's energy.", "known_errors": ["Against 15 barriers of small molecules on Ru, Rh, Ir and NiAl, derived from measurements (three are those of functionals that match molecular beams, one of them RPBE), the mean absolute error was 0.41 eV (46% of the mean size) in rev-vdW-DF2, 0.50 (55%) in r²SCAN+rVV10, 0.35 (39%) in optB88-vdW and 0.16 (18%) in RPBE. On average rev-vdW-DF2 put the 7 from the gas 0.56 eV (77%) too low, the 5 splittings on the surface 0.29 eV (31%) too low and the 3 recombinations 0.28 eV (22%) too high. In rev-vdW-DF2, 29 differences between them of over 0.2 eV (0.87 on average) were 58% off, and 86% had the right sign. So rev-vdW-DF2 missed our pass mark (0.2 eV and 25%, with differences under 50% off and 85% right in sign). RPBE met it. Trends between faces are barely tested. No measured case had a halogen, a precursor or a large ligand, or was on Mo or a silicide.", "A random 162 steps were searched again on PET-MAD alone, about three times as hard and from another seed. In rev-vdW-DF2 its top was over 0.1 eV lower (about 14% of a typical barrier) in 24, and that much higher in 11. Only 10 of the lower ones were converged saddles that lead to the products, and those were at most 0.5 eV lower.", "As a test of the program alone, VASP made r²SCAN+rVV10 single points on the same structures for 1099 steps of smaller fragments without spin. Its barriers differed from our DFT code's by a mean 0.004 eV (0.6% of their mean size), and by at most 0.03."], "outcome": "The top is a saddle that was converged on DFT's forces, with a negative curvature along its mode. DFT relaxations from its two sides gave the structures before and after it. Those could stop at 0.05 eV/Å, so either may be a shelf and no true minimum.", "top_above_the_reactants_eV": {"rev-vdW-DF2": 1.03, "r²SCAN+rVV10": 1.12, "optB88-vdW": 1.04, "RPBE": 1.09, "range": "0.09 eV, 8% of their mean size (0.09 eV without RPBE)"}, "top_above_the_free_molecule_eV": {"rev-vdW-DF2": -0.98, "r²SCAN+rVV10": -1.45, "optB88-vdW": -0.9, "RPBE": -0.51, "range": "0.94 eV, 98% of their mean size (0.55 eV without RPBE)", "signs": "agree"}, "reaction_energy_eV": {"rev-vdW-DF2": 0.29, "r²SCAN+rVV10": 0.12, "optB88-vdW": 0.4, "RPBE": 0.13, "range": "0.28 eV, 119% of their mean size (0.28 eV without RPBE)", "signs": "agree"}, "rates": {"about": "By transition-state theory, at kT/h over the highest in free energy of the top and the two sides, with no tunnelling, diffusion or count of equivalent paths. Where two fragments meet, a constant is per site, and is to be multiplied by both coverages. The adsorbate's atoms vibrate harmonically on a rigid slab, with imaginary modes and those under 50 cm⁻¹ raised to that, which understates the entropy of what is loosely bound.", "°C": [200, 300, 400], "forward": {"rev-vdW-DF2_zero_point_change_to_the_top_eV": -0.03, "rev-vdW-DF2_prefactor_over_the_top_at_300_°C_per_s": "3.8e+12", "log10_rate_constant_per_s": {"rev-vdW-DF2": [1.9, 3.8, 5.1], "r²SCAN+rVV10": [0.9, 3.0, 4.4], "optB88-vdW": [1.8, 3.7, 5.0], "RPBE": [1.3, 3.3, 4.7], "range": [1.0, 0.8, 0.7], "range_without_RPBE": [1.0, 0.8, 0.7]}}, "backward": {"rev-vdW-DF2_zero_point_change_to_the_top_eV": -0.02, "rev-vdW-DF2_prefactor_over_the_top_at_300_°C_per_s": "7.0e+12", "log10_rate_constant_per_s": {"rev-vdW-DF2": [5.0, 6.4, 7.4], "r²SCAN+rVV10": [2.3, 4.2, 5.5], "optB88-vdW": [6.2, 7.4, 8.2], "RPBE": [2.8, 4.6, 5.9], "range": [3.9, 3.2, 2.7], "range_without_RPBE": [3.9, 3.2, 2.7]}}, "from_the_gas": {"about": "Of an ideal gas that is trapped at every collision, and then either leaves or takes this step, on 15 sites a nm².", "collisions_per_site_and_s_at_10_Pa": [9900.0, 9000.0, 8300.0], "log10_chance_per_collision": {"rev-vdW-DF2": [0.0, 0.0, 0.0], "r²SCAN+rVV10": [0.0, 0.0, 0.0], "optB88-vdW": [0.0, 0.0, 0.0], "RPBE": [-0.1, -0.5, -0.8], "range": [0.1, 0.5, 0.8], "range_without_RPBE": [0.0, 0.0, 0.0]}}}, "in_rev-vdW-DF2": {"apart": {"SiF2*": "Si to 1 Co and 1 Si", "F*": "F to 1 Si", "SiF*": "Si to 3 Co and 4 Si"}, "along_the_path": {"before": {"eV_against_the_top_on_the_structures_mesh": -1.02, "parting_F1–Si2_Å": 1.61, "bonded": "Si to 1 Co and 1 Si"}, "top": {"eV_against_the_top_on_the_structures_mesh": 0.0, "parting_F1–Si2_Å": 2.41, "bonded": "F to 1 Si; Si to 1 Co and 3 Si"}, "after": {"eV_against_the_top_on_the_structures_mesh": -0.2, "parting_F1–Si2_Å": 3.18, "bonded": "F to 1 Si; Si to 1 Co and 2 Si"}}, "at_the_top": {"bonds_to_the_slab_Å": {"F1–Si(s)": [1.7], "Si2–Co(s)": [2.1], "Si2–Si(s)": [2.35, 2.79, 2.88]}, "own_bonds_Å": {"Si2–F3": 1.59}, "bader_charge_e": -0.52, "bader_charges_e": {"F1": -0.87, "Si2": 1.19, "F3": -0.84}, "work_function_eV": {"clean": 5.15, "with_it": 5.21}, "d_band_centre_of_the_bonded_atoms_when_clean_eV": -1.26, "largest_move_of_a_slab_atom_Å": 0.2, "wavenumbers_cm-1": "117i 85 95 130 150 247 282 507 894", "structure_Å": "F1 0.00 0.00 1.77; Si2 2.11 1.12 1.43; F3 1.98 1.57 2.95; Si(s) -0.22 0.08 0.09; Co(s) 1.66 1.26 -0.62; Si(s) 3.76 0.04 0.14; Si(s) 1.73 3.49 0.01"}}, "notes": ["No barrier was sought between the gas and its adsorbed state."], "run_times": ["a search for a fragment's poses with the learned potential PET-MAD (111 atoms): 746 s on 16 vCPUs (AMD EPYC).", "a search for a step's saddles with the learned potential PET-MAD (111 atoms): 3,423 s on 16 vCPUs (Intel Xeon).", "rev-vdW-DF2 search for a saddle and its ends in our DFT code, with the learned potential PET-MAD choosing the steps, 2 runs (111 atoms): 409 to 549 s each on 16 vCPUs (AMD EPYC).", "rev-vdW-DF2 relaxation of a slab in our DFT code (108 atoms): 32 s on 16 vCPUs (AMD EPYC).", "rev-vdW-DF2 single point on a slab in our DFT code, with a search for lower electronic states, 3 runs (108 to 111 atoms): 19 to 274 s each on 16 vCPUs (AMD EPYC).", "r²SCAN+rVV10 single point on a slab in our DFT code, with a search for lower electronic states, 2 runs (108 to 111 atoms): 115 to 156 s each on 16 vCPUs (AMD EPYC).", "optB88-vdW single point on a slab in our DFT code, with a search for lower electronic states, 2 runs (108 to 111 atoms): 45 to 60 s each on 16 vCPUs (AMD EPYC).", "RPBE single point on a slab in our DFT code, with a search for lower electronic states, 2 runs (108 to 111 atoms): 34 to 38 s each on 16 vCPUs (AMD EPYC).", "searches for saddles and their ends with a learned potential, and not DFT (111 atoms): 17 s on one shared H100.", "rev-vdW-DF2 force constants of an adsorbate by finite differences in our DFT code (111 atoms): 246 s on 16 vCPUs (AMD EPYC)."]}